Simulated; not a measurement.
{"formula": "V3WMo4", "space_group": "P4/mmm", "property": "electric field gradients and quadrupole couplings", "method": {"name": "r²SCAN", "program": "dft", "known_error": "In our tests on 74 crystals, 83 quadrupole couplings of various elements lay typically 10% from the measured ones, and within 25% four times in five, though small ones can be far off."}, "notes": ["Spin–orbit coupling is left out, which can move the gradients at and beside W. In our tests it moved some heavy elements' by next to nothing, and Bi's in Bi₂Se₃ by over half."], "caution": "Some of these results are doubtful; see the notes after them.", "structure": {"cell": {"a": 4.367, "c": 6.163}, "sites": [["V", "1a", 0, 0, 0], ["V", "1b", 0, 0, 0.5], ["V", "1c", 0.5, 0.5, 0], ["W", "1d", 0.5, 0.5, 0.5], ["Mo", "4i", 0, 0.5, 0.2471]], "relaxed_in": "r²SCAN", "starting_structure": "a calculated one from the Alexandria database"}, "values": {"sites": null}, "ground_state": {"method": "r²SCAN", "program": "dft", "energy_above_hull_meV_per_atom": 4, "magnetic_order": "none"}, "notes_on_the_results": {"notes": ["The gradients are for atoms at rest. Vzz is the tensor's principal value of largest size, in 10²¹ V/m², and η its asymmetry. C_Q is the size of eQVzz/h, for ⁵¹V, which has spin 7/2 and Q = −52 mb (Stone, IAEA, INDC(NDS)-0833, 2021). A site's number counts its element's sites in the structure's order. None is given as a value, since a gradient at V didn't settle.", "The gradient at V1 didn't settle, since its Vzz of about +0.09 changes by 0.05 on a coarser mesh of k-points.", "The gradient at V2 didn't settle, since its Vzz of about −0.16 changes by 0.05 on a coarser mesh of k-points.", "At V3, Vzz = +0.074 along c and η = 0, so ⁵¹V has C_Q = 0.094 MHz and its highest NQR line at 0.020 MHz. A coarser mesh of k-points changes it by 20%.", "By Löwdin's projections, V3's d orbitals hold 3.90 electrons, and dxy + dx²−y² − (dxz + dyz)/2 − dz² is −0.01, with z along the axis of Vzz. These counts move charge from anions to cations, so they compare only between sites with like neighbours, and to about 0.03 electron. A positive imbalance makes Vzz more positive, but uneven p orbitals, which aren't counted, often outweigh it.", "Vzz at other sites: W −1.15, Mo −1.05 (with η = 0.96, so of unsure sign).", "At another element's site that isn't called unsure, a coarser mesh of k-points may change the gradient by up to a quarter, or by 0.04 × 10²¹ V/m² where it is small."]}, "run_times": {"this_property": ["r²SCAN single point with electric field gradients (8 atoms, 3,380 k-points): 10 s on 16 vCPUs (AMD EPYC).", "r²SCAN single point with electric field gradients (8 atoms, 1,694 k-points): 31 s on 4 vCPUs (Intel Xeon).", "r²SCAN single point (8 atoms, 720 k-points): 22 s on 4 vCPUs (Intel Xeon).", "Together these used 6.2 vCPU-minutes."]}}